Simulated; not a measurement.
{"property": "capture of carriers at a defect's level", "host": "β-Si₃N₄", "formula": "Si3N4", "space_group": "P6_3/m", "defect": "B on a site of Si next to Mg on a site of Si", "symbol": "B_Si–Mg_Si", "level": "(0/-1)", "method": "Every value is calculated by DFT, and not measured, in our plane-wave PAW DFT code. Each is under its method's name: the screened hybrid HSE06; DD-r²SCAN, which is r²SCAN with a share of 1/ε∞ = 0.248 of unscreened exact exchange; the middle-range hybrid HISS; or plain r²SCAN, whose gap is too narrow. The cell has 168 sites, on r²SCAN's lattice, with one mean-value k-point and smooth cutoffs centred on 480 eV (HSE06 and HISS) and 510 eV (DD-r²SCAN and r²SCAN). Each charge's start came from a search of many sites, shapes and spins in r²SCAN and HSE06, on an earlier build. HSE06 relaxed those starts. To find two states that a downhill path joins, one charge's structure is then given the other charge and relaxed. Each method relaxed both states at those spins, and followed each along the line through the minima, with closed shells kept unpolarised. Lower electronic states were searched for at both minima's structures, and not at the other points. The points take a looser SCF tolerance than the default, which moved a test's energy by under 0.2 meV. Where the carrier leaves its orbital on the defect, the difference of the two curves is extended as a straight line. Levels have Kumagai and Oba's correction (Phys. Rev. B 89, 195205), and count from that method's own band edges. The ions beyond the cell are added, as a second vibration that a point charge displaces, to the relaxation energies, Huang–Rhys factors, light, barriers and cross-sections. Cross-sections follow Alkauskas, Yan and Van de Walle (Phys. Rev. B 90, 075202), on each method's anharmonic curves. All take HSE06's electron–phonon coupling with the bands within 26 meV of the edge, uncorrected for the cell's charge, and a point charge's Sommerfeld factor at HSE06's harmonic mean mass. That analysis is by our own code. There is no spin–orbit coupling, dispersion term, vibrational entropy or narrowing of the gap by vibrations.", "lab_check": {"result": "This kind missed most of the marks that were set before it was compared with measurements. Only its levels passed. The figures are HSE06's, mostly for Si, Ge and GaN, and no gate oxide or silicon nitride was checked.", "levels": "Passed in HSE06 and DD-r²SCAN, and missed in the other two. 55 of 57 were found, and missed by 0.13 eV on average (10% of the gap), and by up to 0.67. DD-r²SCAN's missed by 0.13, HISS's by 0.18 and r²SCAN's by 0.28. Differences within a host missed by 0.14 eV, which is 90% of their mean size, though those over 0.2 eV had the right sign in 93% of pairs. The only three in oxides (Ga₂O₃ and ZnO) were all about 0.4 eV too shallow (34 to 71% of their depth). HSE06's gaps of GaN and AlN are 8% too narrow, and the other hybrids' 5 to 16% too wide. Oxides' gaps may be further off.", "relaxation_energies": "Missed. 20 were too large by 0.17 eV on average (53% of the measured mean), as an offset and not a factor, and the other hybrids' were larger still. In GaN about 0.07 eV of that comes from how the measured ones are defined. Changes within a host were good to 28%, and those over 0.1 eV had the right sign in 96% of pairs. Ten phonon energies were 37% too low, largely as they leave out the ions beyond the cell.", "light": "Missed. All 16 energies were too low, by 0.45 eV on average (17%; DD-r²SCAN's missed by 12% and HISS's by 11%) and by up to 1.3 in ZnO, though changes over 0.2 eV within a host all had the right sign. Ten widths in GaN were within 11% on average, but their order was unreliable.", "cross_sections": "Missed badly. 30 of 44 got a value. The 16 that release under three times their relaxation energy were off by a median factor of 10, and by up to 10⁵. The other 14 were off by a median factor of about 6,000, and by up to 10¹⁰ or more, nearly all too low, as were all 7 at attractive centres.", "barriers": "Missed. The cross-sections' own had a value for only 11, which missed by 0.02 eV on average, or as much as their size. Of the 16 classical barriers on the curves, 8 were under 0.1 eV, and the rest were 0.12 to 2.3 eV. So a high barrier or a small cross-section here doesn't show that the real capture is slow."}, "known_error": "A random sample, of 69 levels of 25 defects, was repeated in HSE06 in a cell about twice as large, at one k-point. In gaps over 2 eV the levels moved by 0.3% of the gap on average, the relaxation energies by 1.5% of their mean and the barriers by 5% of theirs. In narrower gaps those were 1.3%, 7% and 27%, the last mostly in a few cases. Cross-sections typically moved under twofold, but at worst by over 10⁵ (in Ge). By the later, fuller set of those repeats, about one in nine distances between the minima, and one in seven Huang–Rhys factors, moved by 10% or more. Searching 26 crossings in all coordinates changed their barriers by about 20% of their mean, and lowered 5 by over 0.1 eV. In a small cell, VASP's HSE06 repeated 172 sums of the two relaxation energies to 0.3% of their mean in the wider gaps, and to 0.5% in the narrower. In one more it ended in another electronic state, and was 55% higher. A barrier that rests on an extended curve is rough. Searching 61 defects again, with three times the random moves, found a lower state at 7 of their 183 stable charges (4%).", "definitions": "Q is the mass-weighted distance along the straight line from the higher charge's minimum (x = 0) to the lower's (x = 1). A charge's relaxation energy is its energy at the other's structure above its own minimum. Its phonon energy is from the cell's curvature along Q about that minimum, and its Huang–Rhys factor counts the phonons in its relaxation. A barrier on the curves is the least classical energy at which the two states meet, with the carrier at its band's edge. Tunnelling or a crossing off the line can make a real activation energy far lower, and a repulsive centre's field adds to it. Marcus's is (released − λ)²/4λ, for the mean relaxation energy λ, where the two are within twofold. A capture is inverted if it releases more than the final charge's relaxation energy. Light's energies are vertical ones, between the level and that band's edge. They're given where they lie in the gap and both charges keep the carrier on the defect, and don't show that it glows. A width is at half height, for a Gaussian. It takes one vibration along the line for all those in the cell, and so is narrower than they would give wherever soft and stiff ones both take part. A cross-section is for direct capture by many phonons alone, into one final structure, and is the coefficient over √(3kT/m), with the density-of-states mass. It leaves out capture through excited or hydrogen-like states, other vibrations, Auger capture and light, so a real one can be far larger. The carrier is taken to be in its band, though many oxides trap holes by themselves. A host's atom between the sites, with an empty site beside it, has sometimes just swung aside by about 1 Å, with its bonds whole. A small v is a vacancy.", "notes_with_values_in_HSE06_unless_they_name_another_method": ["Some of these results are doubtful; see the notes after them."], "band_gap_eV": {"HSE06": 5.77, "DD-r²SCAN": 6.95, "HISS": 6.62, "r²SCAN": 4.99}, "level_above_valence_band_eV": {"HSE06": 1.52, "DD-r²SCAN": 1.78, "HISS": 1.85, "r²SCAN": 0.07}, "distance_between_the_minima_u½Å": {"HSE06": 4.61, "DD-r²SCAN": 4.55, "HISS": 4.6, "r²SCAN": 5.53}, "longest_move_of_an_atom_Å": {"HSE06": 0.96, "DD-r²SCAN": 0.94, "HISS": 0.94, "r²SCAN": 1.02}, "part_of_each_relaxation_energy_from_ions_beyond_the_cell_eV": 0.21, "states": [{"charge": 0, "net_spin_μB": 1, "structure_in_HSE06": "One B lies 0.68 Å from a 4-fold site of Si, with 3 N at 1.48 to 1.50 Å. One Mg lies on a 4-fold site of Si, with 4 N at 1.90 to 2.06 Å. Those two atoms are 3.67 Å apart. Of the host's other atoms, these have drawn together: N–N from 2.91 to 1.44 Å.", "relaxation_is_a_rough_one_from_an_extended_curve_in": "HSE06, DD-r²SCAN, HISS and r²SCAN", "relaxation_energy_eV": {"HSE06": 3.75, "DD-r²SCAN": 2.37, "HISS": 2.75, "r²SCAN": 0.95}, "phonon_energy_meV": {"HSE06": 105, "DD-r²SCAN": 105, "HISS": 112, "r²SCAN": 81}, "Huang_Rhys_factor": {"HSE06": 35.0, "DD-r²SCAN": 22.0, "HISS": 24.0, "r²SCAN": 11.0}}, {"charge": -1, "net_spin_μB": 2, "structure_in_HSE06": "One B lies 0.59 Å from a 4-fold site of Si, with 3 N at 1.49 to 1.50 Å. One Mg lies on a 4-fold site of Si, with 4 N at 1.90 to 2.04 Å. Those two atoms are 3.60 Å apart.", "relaxation_energy_eV": {"HSE06": 4.04, "DD-r²SCAN": 4.4, "HISS": 4.53, "r²SCAN": 4.65}, "phonon_energy_meV": {"HSE06": 36, "DD-r²SCAN": 37, "HISS": 38, "r²SCAN": 60}, "Huang_Rhys_factor": {"HSE06": 110.0, "DD-r²SCAN": 110.0, "HISS": 110.0, "r²SCAN": 75.0}}], "electron_capture": {"reaction": "B_Si–Mg_Si(0) + e⁻ → B_Si–Mg_Si(-1)", "centre": "neutral", "energy_released_eV": {"HSE06": 4.25, "DD-r²SCAN": 5.17, "HISS": 4.78, "r²SCAN": 4.92}, "barrier_on_the_curves_eV": {"HSE06": 0.03, "DD-r²SCAN": "not found, as the level stops moving", "HISS": 0.04, "r²SCAN": 0.03}, "Marcus's_barrier_eV": {"HSE06": 0.01, "DD-r²SCAN": 0.23, "HISS": 0.09}, "emitted_light_eV": {"HSE06": 0.21, "DD-r²SCAN": 0.77, "HISS": 0.24, "r²SCAN": 0.28}, "its_width_at_0_K_eV": {"DD-r²SCAN": 0.58}, "no_cross_section": "No usable electron–phonon coupling was obtained."}, "hole_capture": {"reaction": "B_Si–Mg_Si(-1) + h⁺ → B_Si–Mg_Si(0)", "centre": "attractive", "energy_released_eV": {"HSE06": 1.52, "DD-r²SCAN": 1.78, "HISS": 1.85, "r²SCAN": 0.07}, "barrier_rests_on_an_extended_curve_in": "HSE06 and DD-r²SCAN", "barrier_on_the_curves_eV": {"DD-r²SCAN": "0.1 to 0.3, by where the extension begins", "HISS": "not found, as the level stops moving", "r²SCAN": "not found, as the level stops moving"}, "Marcus's_barrier_eV": {"HSE06": 0.36, "DD-r²SCAN": 0.19, "HISS": 0.22}, "absorbed_light_that_frees_the_carrier_eV": {"HSE06": 5.56, "DD-r²SCAN": 6.18, "HISS": 6.38, "r²SCAN": 4.71}, "doubts_on_the_cross_section": "An attractive centre often captures much faster through its hydrogen-like states.", "direct_multiphonon_cross_section_at_300_K_cm²": {"HSE06": 3.2e-20}, "in_HSE06": {"coupling_eV_per_u½Å": 0.02, "coupling_taken_at": "B_Si–Mg_Si(0)", "Sommerfeld_factor_at_300_K": 21.0, "coefficient_at_300_K_cm³_per_s": 3.7e-13, "cross_section_cm²": {"150 K": 3.3e-24, "450 K": 1.6e-18}, "its_activation_energy_near_300_K_eV": 0.29}}, "agreement_between_methods": {"the_level_lies": {"in the gap's lower half": "HSE06, DD-r²SCAN, HISS and r²SCAN"}, "the_electron's_capture_is": {"inverted": "HSE06, DD-r²SCAN, HISS and r²SCAN"}, "the_hole's_capture_is": {"not inverted": "HSE06, DD-r²SCAN, HISS and r²SCAN"}, "range_of_λ_among_the_hybrids_as_percent_of_its_mean": 14}, "atoms_in_HSE06": {"orbital_that_takes_the_carrier": "By Löwdin's projections at x = 0.5 and one k-point, which can make like atoms differ, it has 50% on N8 (mostly p) and 30% on N7 (mostly p), and 7% on the half of the atoms that is furthest from the defect.", "bonds_and_near_distances_that_change_most_Å_from_0_to_-1": ["N7–N8 1.435 → 2.815", "Si2–N8 2.034 → 1.767", "Si1–N8 1.922 → 1.740", "Si4–N8 1.875 → 1.738", "Si3–N7 1.855 → 1.746", "N9–Si5 1.768 → 1.728"], "columns": "atom | place at x = 0, in Å from the defect's middle | move to x = 1, in Å | moments at x = 0 and 1, in μB | Bader charges likewise", "nearest_atoms": ["B1 | -1.80 0.34 -0.01 | 0.08 -0.04 -0.02 | 0.01 0.01 | 2.28 2.27", "Mg1 | 1.80 -0.34 0.01 | 0.03 0.01 -0.03 | 0.02 0.05 | 1.70 1.70", "N1 | -2.60 -0.90 -0.03 | 0.01 0.00 0.00 | 0.03 0.10 | -2.33 -2.29", "N2 | -1.41 0.96 1.29 | 0.02 -0.01 0.00 | 0.00 0.01 | -2.34 -2.34", "N3 | -1.46 0.98 -1.32 | 0.06 -0.03 -0.03 | 0.01 0.01 | -2.34 -2.34", "N4 | 1.55 1.54 -0.02 | 0.03 0.01 -0.01 | 0.00 0.00 | -2.38 -2.38", "N5 | 2.68 -0.91 1.62 | -0.01 0.00 -0.01 | 0.00 0.01 | -2.38 -2.38", "N6 | 2.74 -0.87 -1.62 | -0.07 -0.04 -0.04 | 0.04 0.01 | -2.34 -2.38", "N7 | 0.22 -1.25 -0.96 | -0.22 0.03 0.93 | 0.64 1.40 | -0.93 -1.04", "Si1 | -1.34 0.06 -2.77 | 0.11 -0.04 -0.06 | 0.03 0.01 | 3.15 3.18", "Si2 | 1.92 -0.30 -2.89 | -0.12 -0.06 -0.05 | 0.03 0.01 | 3.14 3.19", "N8 | 0.13 -1.13 -2.39 | 0.04 0.10 -0.44 | 0.07 0.05 | -1.55 -2.35", "Si3 | -0.04 -2.91 -0.18 | -0.03 -0.06 0.15 | 0.03 0.08 | 3.16 3.18", "N9 | -0.83 -3.19 1.33 | -0.01 -0.15 0.12 | 0.00 0.02 | -2.38 -2.39", "Si4 | -0.05 -2.91 -2.93 | 0.02 0.17 0.01 | 0.01 0.01 | 3.16 3.18", "Si5 | -2.25 -4.24 1.39 | -0.04 -0.05 0.04 | 0.00 0.00 | 3.18 3.19"]}, "curves_in_HSE06": {"columns": "x | Q in u½Å | the cell's energy in eV above its own minimum, of B_Si–Mg_Si(0) | of B_Si–Mg_Si(-1). Brackets mark a point that the curve leaves out, as one charge's electrons are changing their state there or before it, and a dash one that wasn't obtained.", "points": ["-0.25 | -1.13 | 2.669 | (6.718)", "-0.20 | -0.91 | 1.454 | (5.560)", "-0.14 | -0.65 | 0.625 | 4.752", "-0.11 | -0.49 | 0.314 | 4.425", "0.00 | 0.00 | 0.000 | 3.831", "0.12 | 0.58 | 0.233 | 3.016", "0.25 | 1.15 | 0.692 | 2.015", "0.38 | 1.73 | 1.178 | 1.237", "0.50 | 2.30 | 1.557 | 0.724", "0.62 | 2.88 | (1.578) | 0.394", "0.75 | 3.46 | (1.376) | 0.179", "0.88 | 4.03 | (1.251) | 0.047", "1.00 | 4.61 | (1.210) | 0.000", "1.22 | 5.62 | (1.390) | 0.169", "1.41 | 6.48 | (1.851) | 0.622", "1.60 | 7.35 | (2.650) | 1.416", "1.79 | 8.25 | (3.799) | 2.615"]}, "host_crystal": {"primitive_cell_Å": ["0.0000 0.0000 -2.9061", "3.8027 -6.5865 0.0000", "-7.6055 0.0000 0.0000"], "supercell_matrix": [[0, 2, 1], [0, 1, -1], [-4, -1, 0]], "nearest_image_Å": 13.2, "means_over_directions_in_r²SCAN": {"optical_permittivity": 4.02, "static_permittivity": 7.75, "mean_longitudinal_optical_phonon_meV": 130}, "masses_of_one_band_and_valley_in_HSE06": {"electron": {"density_of_states": 0.71, "harmonic_mean": 0.47}, "hole": {"density_of_states": 1.0, "harmonic_mean": 0.96}}}, "notes_on_the_results": {"notes_with_values_in_HSE06_unless_they_name_another_method": ["This B_Si–Mg_Si(-1) lies 0.44 eV above the lowest that was found at that charge, and so is metastable. The level between the two charges' lowest states is at 1.08 eV from the valence band's edge.", "B_Si–Mg_Si(-1) is never the lowest charge (a negative U), by at least 0.01 eV: 0 and -2 are equal at 1.07 eV from the valence band's edge.", "At the other charge's structure B_Si–Mg_Si(-1) has a lower electronic state than the one whose values are given: by 3.47 eV in HSE06 (net spin 0 μB), 3.41 eV in DD-r²SCAN (net spin 0 μB), 3.70 eV in HISS (net spin 0 μB) and 3.22 eV in r²SCAN (net spin 0 μB).", "In HSE06, HISS and r²SCAN the carrier moves to other atoms on the way to the conduction band, and the curves follow it. Its first orbital might give a lower barrier.", "In HSE06, DD-r²SCAN and HISS an atom moves by over 0.6 Å, so one straight vibration describes the change only roughly.", "In DD-r²SCAN the level stops moving along the line before it reaches the conduction band. An excited state, which an extended curve may follow, or other motions could still take it there, so this doesn't show that electrons are captured slowly.", "In DD-r²SCAN the carrier moves to other atoms on the way to the conduction band, and the curves follow it. Its first orbital might still reach the band.", "In HISS and r²SCAN the level stops moving along the line before it reaches the valence band. An excited state, which an extended curve may follow, or other motions could still take it there, so this doesn't show that holes are captured slowly.", "In r²SCAN an atom ended over 0.25 Å from its start, so the values are for another structure than HSE06's.", "In r²SCAN a curve has a hump between the minima, so the straight line is a poor path, and its barriers, phonon energies and cross-sections may be far off."]}, "run_times": ["HSE06 relaxation and search for lower electronic states in our DFT code, 4 runs (168 atoms): 20 to 42 s each on one H100.", "HSE06 in our DFT code: both charges' relaxations, the points of both curves, and the searches for lower electronic states (168 atoms): 238 s on one H100.", "HSE06 relaxation of the perfect supercell, and band edges in the primitive cell, in our DFT code (168 atoms): 27 s on one H200.", "HSE06 electron–phonon couplings with the band edges in our DFT code (168 atoms): 124 s on one H100.", "DD-r²SCAN in our DFT code: both charges' relaxations, the points of both curves, and the searches for lower electronic states (168 atoms): 295 s on one H100.", "DD-r²SCAN relaxation of the perfect supercell, and band edges in the primitive cell, in our DFT code (168 atoms): 17 s on one H200.", "HISS in our DFT code: both charges' relaxations, the points of both curves, and the searches for lower electronic states (168 atoms): 326 s on one H100.", "HISS relaxation of the perfect supercell, and band edges in the primitive cell, in our DFT code (168 atoms): 37 s on one H200.", "r²SCAN in our DFT code: both charges' relaxations, the points of both curves, and the searches for lower electronic states (168 atoms): 1,049 s on 32 vCPUs (AMD EPYC 9755).", "r²SCAN relaxation of the perfect supercell, and band edges in the primitive cell, in our DFT code (168 atoms): 12 s on 32 vCPUs (AMD EPYC)."]}